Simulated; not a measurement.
{"formula": "La2Pa2Te7", "space_group": "Imm2", "property": "magnetic ground state among collinear orders", "method": {"name": "r²SCAN+rVV10", "program": "dft", "known_error": "On compounds of Ce, Yb and the actinides in our tests, it told rightly whether a magnet has a net moment or is an antiferromagnet in 29 of 41, and gave moments to 30 of 43 that have no magnetic order. Its competing phases and elements may have used any of our builds. Put on one zero, their energies agreed within 0.13 meV per atom in nine of ten, but about one magnetic run in fifty ended in another state."}, "notes": ["The moments are spins alone, and a site's is that within a sphere whose radius is about 0.4 of its atom's shortest bond.", "A label such as Pa1 counts that element's sites, in the structure's order.", "The values with spin–orbit coupling rest on a further run, with no atom moved and the spins started along c. All the others leave it out.", "The polarisation is averaged over about 0.1 eV.", "Few compounds of Pa have been made, so a missing competing phase is likelier than usual.", "A partly filled 5f shell has several states in r²SCAN, and a calculation can end in one that is up to 0.1 eV per atom above the lowest, with another gap and another ranking of the magnetic orders. In our tests, r²SCAN's volumes for metals with moments on uranium, plutonium or americium ran from 6% too small to 15% too large.", "DFT can miss strong correlation in the 5f bands of protactinium, so the real states at the Fermi level may be quite different.", "r²SCAN+rVV10 can give a metal moments that are too large, or that the real one lacks, and can choose the wrong order."], "caution": "Some of these results are doubtful; see the notes after them.", "structure": {"cell": {"a": 4.394, "b": 16.192, "c": 9.886}, "sites": [["La", "4d", 0, 0.2365, 0], ["Pa", "2a", 0, 0, 0.2375], ["Pa", "2b", 0, 0.5, 0.1903], ["Te", "2a", 0, 0, 0.9246], ["Te", "4d", 0, 0.1054, 0.5129], ["Te", "4d", 0, 0.3217, 0.2939], ["Te", "4d", 0, 0.3659, 0.6966]], "relaxed_in": "r²SCAN+rVV10", "starting_structure": "a calculated one from the Alexandria database"}, "values": {"magnetic_order": "ferromagnetic", "kind_of_order_is_decided_in_this_method": false, "net_moment_μB_per_formula_unit": 1.94, "magnetisation_T": 0.064, "site_moments_μB": {"Pa1": 0.88, "Pa2": 0.93, "Te1": -0.05, "Te2": -0.03, "Te4": -0.03}, "spin_polarisation_at_fermi_level_percent": 62, "with_spin_orbit": {"sizes_of_spin_moments_μB": {"Pa": 0.8}, "net_spin_moment_μB_per_formula_unit": 1.78}, "without_it_on_the_same_k_points": {"sizes_of_spin_moments_μB": {"Pa": 0.91}, "net_spin_moment_μB_per_formula_unit": 1.94}, "list_of_orders": [{"order": "parallel spins", "energy_meV_per_magnetic_atom": 0}, {"order": "spins opposed in none of the Pa1–Pa1 pairs at 4.39 Å, none of the Pa1–Pa2 pairs at 4.99 Å, none at 5.84 Å and all at 8.11 Å", "energy_meV_per_magnetic_atom": 0.6}, {"order": "spins opposed in none of the Pa1–Pa1 pairs at 4.39 Å, none of the Pa1–Pa2 pairs at 4.99 Å, all at 5.84 Å and half at 8.11 Å", "energy_meV_per_magnetic_atom": 2.5}, {"order": "spins opposed in all of the Pa1–Pa1 pairs at 4.39 Å, half of the Pa1–Pa2 pairs at 4.99 Å, half at 5.84 Å and half at 8.11 Å", "energy_meV_per_magnetic_atom": 22}]}, "ground_state": {"method": "r²SCAN+rVV10", "program": "dft", "energy_above_hull_meV_per_atom": 30}, "notes_on_the_results": {"notes": ["By their coarse meshes of k-points, the list's energies can be several meV off.", "The moments on protactinium are the spins alone, without the orbital moment, which opposes the spin and is usually as large or larger. The real moments on protactinium, and their order, may be quite different, and in many such metals they vanish.", "The magnetic order is undecided, since the lowest states are too close to rank with confidence. One of them has opposed spins and no net moment, and the values are for another.", "This is the lowest state found from 12 collinear starts. The list's distances and energies, per Pa, are from rougher runs with fewer k-points, on the structure relaxed from parallel spins. With the full k-points, and relaxed only where that promised a gain, the best other state lies 0.8 meV per Pa higher. The list leaves out further states, from +2.7 up.", "The ground state's bands, in r²SCAN+rVV10, touch or overlap only slightly, and that functional can close a real gap.", "Spin–orbit coupling takes the ground state's density of states at the Fermi level from 0.11 to 0.24 per eV per atom."]}}